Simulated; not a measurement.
{"formula": "MnGe2I6", "space_group": "P-31m", "property": "effective masses", "method": {"name": "r²SCAN+U+rVV10 without spin–orbit coupling or phonons, as the bare bands' conductivity masses, averaged over each edge's carriers at 300 K", "program": "The DFT code and BoltzTraP2 26.3.1", "known_error": "We have no test on magnets, whose masses depend strongly on the functional and the U."}, "notes": ["A carrier's mass is the harmonic mean over directions.", "The distance to the next band is the least at one k-point, among the states within 0.1 eV of the edge.", "Spin–orbit coupling on its heavy atoms can change the masses markedly.", "The moments are held in their order, which a real crystal may have lost at 300 K. Another order, even of nearly the same energy, can halve or double a heavy mass.", "These masses can depend strongly on the U, and with the same U two codes differed by a quarter in one of our tests. Real carriers in such a crystal may hop as small polarons, which are left out.", "The remaining notes are on the crystal's structure and ground state.", "In our tests on five chlorides and bromides, the gap in r²SCAN with a U was up to 1.5 eV too narrow.", "With spin–orbit coupling a gap in r²SCAN+U+rVV10 is usually too narrow, so it needn't be nearer the real one than the gap without.", "r²SCAN+U+rVV10 can choose the wrong magnetic order, or give one to a crystal that really has none."], "caution": "The crystal's structure or ground state is in some doubt; see the notes after the results.", "structure": {"cell": {"a": 7.283, "c": 6.867}, "sites": [["Mn", "1a", 0, 0, 0], ["Ge", "2c", "1/3", "2/3", 0], ["I", "6k", 0.3257, 0, 0.2493]], "relaxed_in": "r²SCAN+U+rVV10 (U = 1.7 eV on Mn)", "starting_structure": "a calculated one from the Alexandria database"}, "values": {"electron_mass_mₑ": 0.48, "electron_masses_by_direction_mₑ": {"in the ab plane": 0.41, "along c": 0.76}, "electron_density_of_states_mass_mₑ": 1.0, "effective_density_of_conduction_states_at_300_K_per_cm3": 2.5e+19, "distance_to_the_next_conduction_band_of_its_spin_eV": 0.06, "hole_mass_mₑ": 1.2, "hole_masses_by_direction_mₑ": {"in the ab plane": 1.1, "along c": 1.5}, "hole_density_of_states_mass_mₑ": 5.7, "effective_density_of_valence_states_at_300_K_per_cm3": 3.4e+20, "distance_to_the_next_valence_band_of_its_spin_eV": 0.0}, "ground_state": {"method": "r²SCAN+U+rVV10", "program": "dft", "energy_above_hull_meV_per_atom": 1, "magnetic_order": "antiferromagnetic"}, "notes_on_the_results": {"notes": ["The magnetic cell is twice as large as the crystal's primitive cell. That folds the bands, so the next band can be the same one, brought from another wavevector.", "The remaining notes are on the crystal's structure and ground state.", "The ground state's band edges weren't searched for again with spin–orbit coupling, so its gap with that may be too wide."]}, "run_times": {"this_property": ["r²SCAN+U+rVV10 single point with band energies, 7 runs (18 atoms, 75 k-points, spin-polarised): from 9 s (bands at 2 k-points) to 6.1 min (bands at 320 k-points) on 16 vCPUs, summing to 14 min.", "BoltzTraP2, band interpolation and Boltzmann transport (18 atoms, 16 bands, 611 irreducible k-points): 14 s on 4 vCPUs (AMD EPYC).", "Together these used 3.7 vCPU-hours."]}}